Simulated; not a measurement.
{"formula": "ZrS", "space_group": "I4_1md", "property": "band gap under pressure", "method": {"name": "r²SCAN, from cells of slightly less and more volume with the shape and atoms relaxed, at 0 K", "program": "dft", "known_error": "In our tests of r²SCAN on nine mostly stiff crystals without moments, the gap's dE/d ln V was on average 1.0 eV from the measured one and its dE/dP 7 meV per GPa, though a soft crystal's error per GPa can be many times that."}, "caution": "Some of these results are doubtful; see the notes after them.", "structure": {"cell": {"a": 3.445, "c": 12.059}, "sites": [["Zr", "4a", 0, 0, 0], ["S", "4a", 0, 0, 0.4165]], "relaxed_in": "r²SCAN", "starting_structure": "a calculated one from the Alexandria database"}, "values": {"gap_slope_with_pressure_meV_per_GPa": -6.2, "gap_slope_with_log_volume_eV": 0.92, "least_direct_gap_slope_with_log_volume_eV": 0.88, "hydrostatic_bulk_modulus_GPa": 147}, "ground_state": {"method": "r²SCAN", "program": "dft", "energy_above_hull_meV_per_atom": 16, "band_gap_eV": 0.17, "magnetic_order": "none"}, "notes_on_the_results": {"notes": ["With 1% less and more volume (steps of 0.01 in ln V), and the shape and atoms relaxed, the pressure changes by +1.50 and −1.44 GPa, which is a bulk modulus of 147 GPa. Each 1% of volume changes a by 0.31% and c by 0.38%.", "The r²SCAN gap changes by −9 meV when squeezed and by +9 meV when stretched, so dE/d ln V is 0.92 eV and dE/dP is −6.2 meV per GPa.", "The least direct gap changes by −9 meV when squeezed and by +9 meV when stretched, so its dE/d ln V is 0.88 eV and its dE/dP is −6.0 meV per GPa.", "A slope of under 1 eV in the volume is within the method's error, so even its sign is unsure.", "The remaining notes are on the crystal's structure and ground state.", "The crystal lies 16 meV per atom above another structure of this formula, one built by analogy with a form of HfS, in space group P-6m2.", "In r²SCAN, a gap as narrow as this crystal's is often half the real one, or less."]}, "run_times": {"this_property": ["r²SCAN relaxation in a fixed cell, 5 runs (4 atoms, 512 k-points): from 4 s (1 step) to 6 s (2 steps) on 4 vCPUs (AMD EPYC), summing to 24 s.", "r²SCAN single point with band energies, 3 runs (4 atoms, 400 k-points, bands at 176 k-points): 5 to 6 s each on 4 vCPUs (AMD EPYC), summing to 17 s.", "Together these used 2.7 vCPU-minutes."]}}